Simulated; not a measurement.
{"property": "XPS core-level shifts at a defect", "host": "α-Al₂O₃", "formula": "Al2O3", "space_group": "R-3c", "defect": "C on a site of Al next to Si on a site of Al", "symbol": "C_Al–Si_Al(+2)", "charge": 2, "series": ["Core-level shifts of C in α-Al₂O₃", "Core-level shifts of Si in α-Al₂O₃", "Core-level shifts of the host's atoms around a guest on a site of Al next to Si on a site of Al in α-Al₂O₃"], "method": "Every value is calculated by DFT, and not measured, in the plane-wave PAW program VASP 6.6.1. The cell has 190 sites, on a lattice from r²SCAN in our DFT code, with one mean-value k-point, a cutoff of 410 eV and the PAW files Al_GW, C, O and Si_GW. The start is the lowest state of this charge in an earlier search of many sites, shapes and spins, in r²SCAN and HSE06. Its relaxation is in the meta-GGA r²SCAN, as a closed shell. That state's bonds, charges and core levels are used to choose at most three atoms, within 5.5 Å of the defect. On that structure, r²SCAN, the screened hybrid HSE06 and the GGA PBEsol give each one's binding energy as the difference of two total energies (ΔSCF), without and with a whole core hole. Its electron leaves the cell, the valence electrons relax, and the atoms and the other core electrons are held. The hole has no spin, and there is no spin–orbit coupling. Such an energy holds a constant of the PAW file, so only its shift is given, from a reference in the same supercell. Our own code aligns each cell with the perfect one by its far atoms' core levels, and takes out the potential of a charged defect's images, as Kumagai and Oba's point charges (Phys. Rev. B 89, 195205) in the crystal's calculated static permittivity. Bader charges are from critic2, with the smooth valence density summed in the whole density's basins, so they can differ from all-electron ones. The warm-ups start from neutral atoms' density, which in a charged cell draws a harmless warning from VASP's mixer (BRMIX).", "definitions": "A positive shift is to a higher binding energy. It's that between two peaks of one sample, with one Fermi level, in the limit of few defects. A defect that moves the Fermi level also moves all the peaks together, which isn't counted. A charged defect's own potential is counted, with no screening by free carriers or by a nearby defect of the other sign. The initial-state part is from the Kohn–Sham core level in the ground state, and the screening part is the rest, which is negative where the electrons screen the hole better than at the reference. The final state is the one that an SCF with a closed shell reached, and there are no satellites, widths or intensities. Few atoms lie beside a dilute defect, so a shift doesn't show that its peak could be seen. A small v is a vacancy.", "lab_check": "This method missed its lab check, whose mark was a mean miss of 25%. On 36 shifts of a host's atom with one or two known bonds changed, r²SCAN's mean miss was 0.63 eV, or 56% of the measured shifts' mean size (59% in HSE06 and 52% in PBEsol). Of the 34 that were measured at 0.3 eV or more, it gave 33 the right sign and 1 almost no shift, but it gave the smaller shift of Si–H in silicon the wrong sign. All are lines of O, C, Si, Ge or As, so no metal's line was checked, and none was measured at a lone defect in a bulk crystal. They are of the same bond at a surface, at an interface or in a film, where its strain, screening and charge differ. Our shift was too large in 13 of the 14 where our defect was charged (mostly O–H), and too small in 15 of the 22 where it was neutral. On 6 shifts between two forms of a guest, mostly in heavily doped or implanted samples, r²SCAN's mean miss was 2.55 eV (89%), with every sign right. Most of that miss is from two shifts in SiO₂ between forms of opposite charge, which it made about 2.5 times too large.", "known_error": "In our tests in r²SCAN, a cell about twice as large moved 35 shifts at 16 charged defects by a mean 0.02 eV (1.5% of their mean size) and at most 0.08, and 12 shifts at 6 neutral ones by a mean 0.04 eV (6%) and at most 0.15, at a deep defect in silicon. A cutoff of 600 eV with harder PAW files for the light elements moved 20 shifts by a mean 0.01 eV (0.7%). Like atoms' core levels in the perfect cells differ by up to 0.04 eV, and mostly by under 0.01, so a shift of under 0.1 eV means little. Searching 61 defects again, with three times the random moves, found a lower state at 7 of their 183 stable charges (4%).", "notes": ["In our tests on a few gas molecules, the frozen core of this PAW file for Si made Si 2p shifts about 10% larger than all-electron ΔSCF's in PySCF with bonds to F or Cl, and about 20% with bonds to O."], "lines": [{"line": "C 1s", "atom": "C1", "which": "the defect's own C", "neighbours_in_r²SCAN": "3 O at 1.30 Å", "Bader_charge_in_r²SCAN_e": 2.31, "against": "the line of C_Al(+1) in the same crystal", "note": "With the hole the lowest empty level lies only 0.18 eV in r²SCAN and 0.15 eV in PBEsol above the highest filled one, at this k-point, and the far atoms feel only part of the charge that they do of a hole in the perfect crystal (70% in PBEsol). So some charge may have fallen towards that hole, or another final state may lie close by, and this shift is less sure. With the hole in the reference the lowest empty level lies only 0.16 eV in r²SCAN and 0.14 eV in PBEsol above the highest filled one, at this k-point. So some charge may have fallen towards that hole, or another final state may lie close by, and this shift is less sure.", "shift_eV": {"r²SCAN": 0.35, "HSE06": 0.33, "PBEsol": 0.35}, "agreement_between_methods": "The three methods agree on the sign. They span 0.02 eV, or 6% of their mean size.", "parts_in_r²SCAN_eV": {"initial_state": 0.32, "screening": 0.03}, "alignment_and_images_included_in_r²SCAN_eV": 0.31, "reference_sites_in_r²SCAN": [{"neighbours": "3 O at 1.30 Å", "Bader_charge_e": 2.31}]}, {"line": "Si 2p", "atom": "Si2", "which": "the defect's own Si", "neighbours_in_r²SCAN": "6 O at 1.78 to 1.86 Å", "Bader_charge_in_r²SCAN_e": 3.22, "against": "the line of Si_Al(+1) in the same crystal", "shift_eV": {"r²SCAN": -0.28, "HSE06": -0.28, "PBEsol": -0.25}, "agreement_between_methods": "The three methods agree on the sign. They span 0.03 eV, or 11% of their mean size.", "parts_in_r²SCAN_eV": {"initial_state": -0.31, "screening": 0.03}, "alignment_and_images_included_in_r²SCAN_eV": 0.26, "reference_sites_in_r²SCAN": [{"neighbours": "6 O at 1.76 to 1.87 Å", "Bader_charge_e": 3.21}]}, {"line": "O 1s", "atom": "O5", "which": "the O whose bonds the defect changes most, or one of several such, which is on or near a site of its own, 1.3 Å from the nearest part of the defect", "neighbours_in_r²SCAN": "1 C at 1.30 Å and 1 Al at 2.02 Å", "Bader_charge_in_r²SCAN_e": -1.38, "against": "the line of O in the perfect crystal", "shift_eV": {"r²SCAN": 3.17, "HSE06": 3.18, "PBEsol": 3.02}, "agreement_between_methods": "The three methods agree on the sign. They span 0.16 eV, or 5% of their mean size.", "parts_in_r²SCAN_eV": {"initial_state": 3.26, "screening": -0.09}, "alignment_and_images_included_in_r²SCAN_eV": 0.6, "reference_sites_in_r²SCAN": [{"neighbours": "4 Al at 1.86 to 1.97 Å", "Bader_charge_e": -1.67}]}], "structure_in_r²SCAN": {"shape": "One C lies 0.86 Å from a 6-fold site of Al, with 3 O at 1.30 Å. One Si lies on a 6-fold site of Al, with 6 O at 1.78 to 1.86 Å. Those two atoms are 3.33 Å apart.", "largest_force_eV_per_Å": 0.02, "nearest_and_most_shifted_atoms": {"columns": "atom, x, y and z (Å from the defect's middle), Bader charge (e), and initial-state shift (eV; Al 2p, C 1s, O 1s and Si 2p) from its own site in the perfect crystal, or for one of the defect's own atoms from its reference", "rows": ["C1 0.000 0.000 1.667 +2.31 +0.32", "Si2 0.000 0.000 -1.667 +3.22 -0.31", "O3 0.656 -1.123 1.687 -1.38 +3.26", "O4 -1.301 -0.006 1.686 -1.38 +3.26", "O5 0.645 1.131 1.687 -1.38 +3.26", "O6 -0.755 -1.269 -0.667 -1.64 +0.26", "O7 -0.722 1.289 -0.667 -1.64 +0.26", "O8 1.477 -0.019 -0.667 -1.64 +0.26", "O9 -1.568 0.098 -2.656 -1.66 +0.69", "O10 0.699 -1.407 -2.657 -1.66 +0.69", "O11 0.869 1.309 -2.657 -1.66 +0.69", "O12 -0.760 -1.483 3.841 -1.67 +0.82", "O13 -0.904 1.400 3.841 -1.67 +0.82", "O14 1.665 0.083 3.841 -1.67 +0.82", "Al15 -0.009 -2.757 -1.387 +2.51 +0.30", "Al16 -2.383 1.386 -1.387 +2.51 +0.30", "Al17 2.460 1.342 2.559 +2.51 +0.98", "Al18 -2.392 1.460 2.558 +2.51 +0.98", "Al19 -0.068 -2.801 2.559 +2.51 +0.98", "O20 3.071 -0.122 1.639 -1.67 +0.88", "O21 -1.429 2.721 1.639 -1.67 +0.88"]}, "references": {"C_Al(+1)": "One C lies 0.86 Å from a 6-fold site of Al, with 3 O at 1.30 Å.", "Si_Al(+1)": "One Si lies on a 6-fold site of Al, with 6 O at 1.76 to 1.87 Å."}, "primitive_cell_Å": ["-4.7596 0.0000 0.0000", "2.3798 -4.1219 0.0000", "-2.3798 1.3740 4.3321"], "supercell_matrix": [[-2, -3, -1], [0, 2, -1], [3, 0, -1]], "nearest_image_Å": 12.7}, "run_times": ["r²SCAN relaxation in VASP, with core levels and a triplet's single point, 3 runs (190 atoms): 410 to 845 s each on 16 vCPUs (AMD EPYC).", "r²SCAN relaxation of the perfect cell in VASP, with core levels and Bader charges (190 atoms): 284 s on 16 vCPUs (AMD EPYC).", "r²SCAN single point in VASP, and its Bader charges in critic2, 4 runs (190 atoms): 224 to 268 s each on 16 vCPUs (AMD EPYC).", "r²SCAN single points without a core hole and with each, in VASP, from a semilocal warm-up, 4 runs (190 atoms): 301 to 517 s each on 16 vCPUs (AMD EPYC).", "HSE06 single point without a core hole, in VASP, from a semilocal warm-up, 4 runs (190 atoms): 970 to 1,161 s each on 16 vCPUs (AMD EPYC, Intel Xeon).", "HSE06 single point with a core hole, in VASP, from a semilocal warm-up, 6 runs (190 atoms): 1,065 to 1,529 s each on 16 vCPUs (AMD EPYC, Intel Xeon).", "PBEsol single points without a core hole and with each, in VASP, from a semilocal warm-up, 4 runs (190 atoms): 150 to 475 s each on 16 vCPUs (AMD EPYC).", "PBEsol single point without a core hole, in VASP, from a semilocal warm-up (190 atoms): 63 s on 16 vCPUs (Intel Xeon)."]}